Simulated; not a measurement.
{"formula": "YBiTe3", "space_group": "P2_1/m", "property": "lattice thermal conductivity", "of": {"temperature_K": 600}, "method": {"name": "the phonons' Boltzmann equation with three-phonon, four-phonon and isotope scattering, and wave-like tunnelling between branches, on forces from r²SCAN+rVV10", "program": "The DFT code, phono3py 4.13 and FourPhonon 1.3, with our own scripts for the force constants", "known_error": "In our test of r²SCAN near 300 K on 7 crystals with such strongly damped phonons, it was typically a factor of 1.4 from the measured value, and mostly too low."}, "notes": ["The crystal is taken as perfectly ordered, and any mixing of its elements on one kind of site, as in a solid solution, would usually lower the conductivity, and greatly if their masses differ widely.", "The conductivity is a mean over directions, for the perfect lattice as it is at 0 K, whether or not that survives to this temperature.", "The force constants were fitted to the forces in 142 randomly displaced supercells, with Born charges found by perturbation theory with r²SCAN.", "The strongest bonds set the cubic forces' share, which says little of a loosely held atom.", "The carriers' medians are weighted by the heat that each mode carries, and that of the free path needn't be the product of the other two. These medians follow whichever modes still carry the heat, so more scattering can raise them.", "The carriers' speed along a direction is only its part that way, and the figures that name no direction are of the mean.", "Branches are counted from the lowest at each wavevector.", "The phonons' mesh has 945 wavevectors, and a listed mode's share of the heat is that of all its equivalent wavevectors together. The modes nearest Γ also stand for the longer waves that the mesh misses, so their shares, and those of the lowest frequencies, depend on the mesh.", "Tunnelling between branches is in the conductivity, and is left out of the shares of the heat and of the medians.", "An element's sites are numbered in the order in which the structure lists them.", "Wavevectors q are in the reciprocal axes of the conventional cell.", "The vibrations are calculated without spin–orbit coupling, which can shift them with such heavy atoms.", "The remaining notes are on the crystal's structure and ground state.", "The ground state's two gaps alone don't show whether spin–orbit coupling has inverted the bands.", "Without spin–orbit coupling, the gap in r²SCAN+rVV10 of a compound of Pb, Bi or Po can be far wider than the real one, as it is in PbTe and Bi₂Te₃.", "With spin–orbit coupling a gap in r²SCAN+rVV10 is usually too narrow, unless the bands are inverted, so it needn't be nearer the real one than the gap without."], "caution": "Some of these results are doubtful; see the notes after them.", "structure": {"cell": {"a": 7.573, "b": 4.362, "c": 11.111, "beta": 101.67}, "sites": [["Y", "2e", 0.2341, 0.25, 0.4897], ["Bi", "2e", 0.3564, 0.25, 0.8558], ["Te", "2e", 0.5407, 0.25, 0.3454], ["Te", "2e", 0.7558, 0.25, 0.9869], ["Te", "2e", 0.9704, 0.25, 0.6698]], "relaxed_in": "r²SCAN+rVV10", "starting_structure": "a calculated one from the Alexandria database"}, "values": {"conductivity_W_per_m_K": 0.72, "conductivity_by_axis_W_per_m_K": {"a": 0.54, "b": 1.0, "c": 0.58}, "principal_conductivities_W_per_m_K": [0.49, 0.67, 1.0], "isotopically_pure_conductivity_W_per_m_K": 0.72, "conductivity_in_100_nm_grains_W_per_m_K": 0.56, "conductivity_by_axis_within_one_100_nm_grain_W_per_m_K": {"a": 0.4, "b": 0.83, "c": 0.42}, "frequency_below_which_heat_is_carried_in_100_nm_grains_cm-1": {"50%": 26, "90%": 90}, "percent_of_heat_by_the_lowest_three_branches_in_100_nm_grains": 63, "lattice_thermal_diffusivity_mm2_per_s": 0.63, "isochoric_heat_capacity_MJ_per_m3_K": 1.15, "heat_carriers": {"median_free_path_nm": 20, "median_speed_km_per_s": 1.4, "median_lifetime_ps": 15, "percent_of_heat_capacity_that_carries_half_the_heat": 0.72}, "heat_carriers_along_the_best_direction": {"median_speed_km_per_s": 1.0, "median_lifetime_ps": 8.5, "percent_of_heat_capacity_that_carries_half_the_heat": 1.1}, "heat_carriers_along_the_worst_direction": {"median_speed_km_per_s": 0.94, "median_lifetime_ps": 22, "percent_of_heat_capacity_that_carries_half_the_heat": 0.23}, "frequency_below_which_heat_is_carried_cm-1": {"50%": 20, "90%": 70}, "percent_of_heat_by_frequency_cm-1": {"0 to 20": 49, "20 to 40": 27, "40 to 60": 11, "60 to 80": 5, "80 to 100": 2, "100 to 120": 2, "over 120": 4}, "percent_of_heat_by_branch": {"1": 25, "2": 24, "3": 24, "4": 3, "5": 3, "6": 3, "7 to 30": 18}, "modes_that_carry_the_most_heat": [{"branch": 3, "at": "q = (0, 0, 1/7)", "equivalent_wavevectors": 2, "frequency_cm-1": 12, "speed_km_per_s": 2.7, "lifetime_ps": 72, "percent_of_heat": 3.4}, {"branch": 3, "at": "q = (0, 1/15, 0)", "equivalent_wavevectors": 2, "frequency_cm-1": 15, "speed_km_per_s": 3.0, "lifetime_ps": 41, "percent_of_heat": 2.9}, {"branch": 3, "at": "q = (1/9, 0, 0)", "equivalent_wavevectors": 2, "frequency_cm-1": 13, "speed_km_per_s": 2.4, "lifetime_ps": 56, "percent_of_heat": 2.5}, {"branch": 2, "at": "q = (0, 1/15, 1/7)", "equivalent_wavevectors": 4, "frequency_cm-1": 11, "speed_km_per_s": 1.6, "lifetime_ps": 76, "percent_of_heat": 2.4}, {"branch": 3, "at": "q = (1/9, 1/15, 0)", "equivalent_wavevectors": 4, "frequency_cm-1": 20, "speed_km_per_s": 2.6, "lifetime_ps": 21, "percent_of_heat": 2.0}, {"branch": 2, "at": "q = (1/9, 1/15, 0)", "equivalent_wavevectors": 4, "frequency_cm-1": 12, "speed_km_per_s": 1.5, "lifetime_ps": 60, "percent_of_heat": 1.8}, {"branch": 1, "at": "q = (1/9, 0, 0)", "equivalent_wavevectors": 2, "frequency_cm-1": 8, "speed_km_per_s": 1.6, "lifetime_ps": 86, "percent_of_heat": 1.6}, {"branch": 3, "at": "q = (0, 1/15, 1/7)", "equivalent_wavevectors": 4, "frequency_cm-1": 19, "speed_km_per_s": 2.8, "lifetime_ps": 16, "percent_of_heat": 1.6}], "heat_capacity_weighted_anharmonic_linewidth_percent_of_frequency": 4.8, "cubic_forces_at_classical_thermal_displacements_percent_of_harmonic": 30, "four_phonon_percent_of_heat_carrying_phonons_scattering": 14, "tunnelling_percent_of_conductivity": 15}, "ground_state": {"method": "r²SCAN+rVV10", "program": "dft", "energy_above_hull_meV_per_atom": 32, "magnetic_order": "none"}, "notes_on_the_results": {"notes": ["The direction of the lowest principal value lies 34° from a.", "The conductivity would be 14% higher without four-phonon scattering, and 1% lower in the relaxation-time approximation.", "Our own correction for the longest sound waves, which phono3py's mesh samples poorly, gives 12% of the conductivity.", "The grains' walls are taken to scatter every phonon. The conductivity in grains includes 0.11 W/(m K) of tunnelling, which was calculated again with the walls' scattering added to the modes' widths. The values by axis within one grain include tunnelling.", "Tunnelling isn't calculated again for the mean values without four-phonon scattering and with one isotope of each element, but is held at 0.11 W/(m K).", "By the fitted force constants, the lowest optical mode at Γ is 35 cm⁻¹, with 59% of its kinetic energy on Bi and 39% on Te (33% on Te2); and the lowest mode of the waves that double the cell, at q = (1/2, 0, 1/2), is 19 cm⁻¹, moving the atoms mostly along b, with 54% of its kinetic energy on Bi and 40% on Te (23% on Te2). Under 40 cm⁻¹ the fit can be off by tens of cm⁻¹, and can hide a weak instability. A mode can be low because its atoms are heavy, so these shares needn't show which atom is held most loosely.", "At 600 K its phonons are strongly damped. Heat then also shifts their frequencies, which is left out, and can change the value by a third or more.", "A separate calculation of its harmonic spectrum, by frozen waves, found no imaginary mode at its own wavevectors.", "The remaining notes are on the crystal's structure and ground state.", "Another structure of this formula, one from the Materials Project in space group R3m, lies 6 meV per atom below the crystal."]}, "run_times": {"this_property": ["Drawing of randomly displaced supercells: 2 s on 4 vCPUs (AMD EPYC).", "r²SCAN+rVV10 single point, 146 runs: from 6 s (30 atoms, 8 k-points) to 65 s (50 atoms, 2×2×2 k-mesh) on 16 vCPUs, summing to 39 min.", "r²SCAN DFPT permittivity and Born charges with their ground state (10 atoms, 72 k-points, 270-point k-mesh for the density and further k-points of its own for the field's response): 2.5 min on 16 vCPUs (Intel Xeon).", "phono3py and FourPhonon, phonon Boltzmann transport with three-phonon scattering and randomly sampled four-phonon processes, after a fit of force constants to given forces (10 atoms, 945 three-phonon q-points): 5.7 min on 16 vCPUs (Intel Xeon).", "Together these used 12 vCPU-hours."]}}